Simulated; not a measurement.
{"formula": "Sb2OSe2", "space_group": "C2/m", "property": "one free layer's structure and bands, and the energy to peel it off the crystal", "method": {"name": "r²SCAN+rVV10, with HSE06 for the gap that is marked so", "program": "dft", "known_error": "In our tests its exfoliation energies lay within the wide scatter of measurements for three crystals and 35% under the one measurement for a fourth, the gaps of 11 monolayers were on average a fifth narrower than tunnelling spectra give on a substrate (which itself narrows them), and the ionisation energies of three dichalcogenides were within 0.15 eV of the usual values on a substrate, so that with the narrow gaps their affinities came out 0.4 to 0.6 eV too large, while wide-gap BN's ionisation energy was 1.5 eV too small. Those tests were all without HSE06."}, "notes": ["X lies along the layer's a, and Y along its b.", "Here k is in the reciprocal vectors of the layer's cell.", "The layer's other figures leave out spin–orbit coupling.", "The shortest contact between the crystal's layers is Se–Se.", "The layer was relaxed with about 14 Å of vacuum between its images, keeping its symmetry, and wasn't tested for distortions or unstable vibrations. Its cell is converged to about 0.3% by its stress, with any steps made between relaxations in fixed cells.", "The space group and the ground state are the bulk crystal's, as are the sizes of the errors in the later notes, though their warnings about the method hold for the layer too.", "The remaining notes are on the crystal's structure and ground state.", "Without spin–orbit coupling, a narrow gap in r²SCAN+rVV10 of a compound of Sb, Te, Hg or Tl can be too wide as well as too narrow."], "caution": "Some of these results are doubtful; see the notes after them.", "values": {"exfoliation_energy_meV_per_Å2": 25.1, "exfoliation_energy_meV_per_atom": 108, "layer_band_gap_eV": 1.79, "layer_gap_is_direct": false, "layer_least_direct_gap_eV": 1.9, "layer_valence_top_at": "a point near k = (0.14, 0.5)", "layer_conduction_bottom_at": "Y", "layer_band_gap_hse06_eV": 2.22, "layer_band_gap_with_spin_orbit_eV": 1.7, "layer_ionisation_energy_eV": 5.27, "layer_electron_affinity_eV": 3.48, "layer_magnetic_order": "none", "layer_thickness_between_outermost_nuclei_Å": 3.48, "layer_strain_when_freed_percent": {"least": 0.1, "greatest": 0.4}, "layer_spacing_in_the_crystal_Å": 5.53, "shortest_contact_between_layers_Å": 3.55}, "structure": {"free_layer": {"layer_group_in_its_standard_setting": "p2_1/m11", "cell": {"a": 4.122, "b": 10.533, "gamma": 90.0}, "columns": ["element", "x", "y", "height_Å"], "atoms": [["Sb", 0.75, 0.588, -1.463], ["Sb", 0.75, 0.1143, -0.58], ["Sb", 0.25, 0.8857, 0.58], ["Sb", 0.25, 0.412, 1.463], ["O", 0.25, 0.0639, -0.163], ["O", 0.75, 0.9361, 0.163], ["Se", 0.25, 0.772, -1.74], ["Se", 0.25, 0.3894, -1.073], ["Se", 0.75, 0.6106, 1.073], ["Se", 0.75, 0.228, 1.74]], "relaxed_in": "r²SCAN+rVV10"}, "bulk_crystal": {"cell": {"a": 11.375, "b": 4.107, "c": 10.526, "beta": 103.52}, "sites": [["Sb", "4i", 0.1144, 0, 0.3786], ["Sb", "4i", 0.2009, 0, 0.8713], ["O", "4i", 0.2586, 0, 0.0677], ["Se", "4i", 0.3462, 0, 0.4129], ["Se", "4i", 0.4131, 0, 0.8119]], "relaxed_in": "r²SCAN+rVV10", "starting_structure": "a guess, made by putting other elements into another crystal's structure, and relaxing or resizing it with learned potentials"}}, "ground_state": {"method": "r²SCAN+rVV10", "program": "dft", "energy_above_hull_meV_per_atom": 6, "magnetic_order": "none"}, "notes_on_the_results": {"notes": ["Where the edges lie is less sure than the gap, since other valleys may come close.", "In HSE06, by the DFT code, at the same positions and without spin–orbit coupling, the layer's gap is 2.22 eV, indirect by 0.14 eV. The crystal's gap in HSE06 is 1.42 eV.", "In the DFT code's r²SCAN+rVV10, the layer's gap is 1.70 eV with spin–orbit coupling and 1.79 eV without.", "The remaining notes are on the crystal's structure and ground state.", "The crystal's relaxation began in space group P-1 with 20 atoms in the primitive cell, and ended within 0.03 Å of the higher symmetry of space group C2/m."]}, "run_times": {"this_property": ["r²SCAN+rVV10 single point, 11 runs (10 atoms): from 13 s (8 k-points, cell with vacuum) to 55 s (90 k-points) on 4 vCPUs, summing to 4.2 min.", "r²SCAN+rVV10 single point (10 atoms, 90 k-points): 7 s on 16 vCPUs (AMD EPYC).", "r²SCAN+rVV10 relaxation in a fixed cell, 4 runs (10 atoms, 18 k-points, cell with vacuum): from 10 s (5 steps) to 16 s (6 steps) on 16 vCPUs (AMD EPYC), summing to 51 s.", "r²SCAN+rVV10 single point with band energies, 6 runs (10 atoms, cell with vacuum): from 17 s (18 k-points, bands at 43 k-points) to 27 s (16 k-points, bands at 45 k-points) on 16 vCPUs (AMD EPYC), summing to 1.9 min.", "HSE06 single point with band energies (10 atoms, 18 k-points, bands at 2 k-points, cell with vacuum): 37 s on 32 vCPUs (Intel Xeon).", "HSE06 single point with band energies (10 atoms, 80 k-points, bands at 4 k-points): 42 s on 16 vCPUs (AMD EPYC).", "r²SCAN+rVV10+SOC single point with band energies (10 atoms, 8 k-points, bands at 11 k-points, cell with vacuum): 20 s on 16 vCPUs (AMD EPYC).", "Together these used 99 vCPU-minutes."]}}